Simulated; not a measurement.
{"formula": "Na2SrEuF8", "space_group": "I-4m2", "property": "band gap", "method": {"name": "HSE06, without phonons or spin–orbit coupling", "program": "dft", "known_error": "We have no test on trivalent europium, whose empty 4f level may set the gap, and in our tests on three chalcogenides of divalent europium, whose gaps start from 4f levels, HSE06 was 1 to 1.5 eV narrower than the measured gap."}, "notes": ["The least direct gap is taken within one spin.", "HSE06 with spin–orbit coupling isn't set up here for magnets.", "Spin–orbit coupling, which is left out, splits a partly filled f shell, and may change this gap markedly.", "Coordinates of k are in the reciprocal axes of the conventional cell.", "The remaining notes are on the crystal's structure and ground state.", "r²SCAN puts Eu's filled 4f levels too high, which narrows the gap of a compound of divalent Eu or closes it, and its volume can be 5% too small. It also binds trivalent Eu too weakly, by about 0.6 eV for each Eu atom beyond its usual error, in our test against measurement.", "r²SCAN can choose the wrong magnetic order, or give one to a crystal that really has none."], "caution": "The crystal's structure or ground state is in some doubt; see the notes after the results.", "values": {"band_gap_eV": 0.54, "gap_type": "indirect", "valence_top_at": "Γ", "conduction_bottom_at": "zone-boundary point k = (0.5, 0.5, 0)", "least_direct_gap_eV": 0.71, "least_direct_gap_at": "zone-boundary point k = (0.5, 0.5, 0)", "band_gap_with_spin_orbit_eV": null}, "structure": {"cell": {"a": 5.5, "c": 11.174}, "sites": [["Na", "2a", 0, 0, 0], ["Na", "2c", 0, 0.5, 0.25], ["Sr", "2b", 0, 0, 0.5], ["Eu", "2d", 0, 0.5, 0.75], ["F", "16j", 0.2342, 0.2613, 0.8679]], "relaxed_in": "r²SCAN", "starting_structure": "a calculated one from the Alexandria database"}, "ground_state": {"method": "r²SCAN", "program": "dft", "energy_above_hull_meV_per_atom": 16, "band_gap_eV": 0.06, "magnetic_order": "ferromagnetic", "kind_of_order_is_decided_in_this_method": false}, "notes_on_the_results": {"notes": ["Both edges belong to the majority spin.", "The remaining notes are on the crystal's structure and ground state.", "Its Eu has a moment of about 6 μB, which marks it as trivalent, or nearly so. The real trivalent ion has no moment in its ground state, since its orbital moment, which is left out here, cancels its spin. r²SCAN also puts its one empty majority-spin 4f level at or just above the Fermi level, which closes any real gap or makes it far too narrow.", "The magnetic order is undecided, since the lowest states are too close to rank with confidence.", "A distortion to a lower symmetry shifts atoms by up to 0.03 Å, which is averaged out in the structure that is given."]}, "run_times": {"this_property": ["HSE06 single point with band energies, 3 runs (12 atoms, 45 k-points, bands at 4 k-points, spin-polarised): 63 to 70 s each on 16 vCPUs (Intel Xeon), summing to 3.4 min.", "PBEsol+U single point, 2 runs (12 atoms, 16 k-points, spin-polarised): 14 s each on 4 vCPUs (Intel Xeon).", "PBEsol+U search for the lowest filling of the orbitals (12 atoms, 16 k-points, spin-polarised, light settings): 64 s on 4 vCPUs (Intel Xeon).", "Together these used 60 vCPU-minutes."]}}